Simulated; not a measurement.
{"formula": "V5Si3", "space_group": "I4/mcm", "property": "the formation energy and the cohesive energy", "method": {"name": "the RPA on formation and cohesion, starting from the crystal as relaxed in r²SCAN", "program": "VASP 6.6.1", "as_run": ["VASP calculated the energy by the RPA, with exact exchange, on r²SCAN's orbitals, for the structure that r²SCAN relaxed, and moved no atom."], "by_quantity": ["formation energy: RPA"], "in_general": "Exact exchange plus correlation in the random-phase approximation (RPA), on r²SCAN's orbitals, for the relaxed crystal, its elements and most free atoms, without vibrations. It takes metals and magnets. In our tests it missed 41 measured formation enthalpies by 0.05 eV per atom on average, and r²SCAN by 0.07. Twelve light insulators' cohesive energies were 0.1 to 0.4 eV per atom below the measurements in Goldzak et al. (2022). VASP gives the exchange and correlation energies. In a second check, our DFT code repeats them for the crystal and most elements, but no free atom. Our own scripts combine and extrapolate runs with several cutoffs, k-meshes, boxes and frozen cores.", "caveats": ["The error is judged from the changes with the k-mesh and from tests against a second program. It leaves out the RPA's own error.", "The RPA's orbitals, r²SCAN's and not PBEsol's, were chosen here partly because they matched measured energies and volumes slightly better, in tests that may have included this crystal."]}, "notes": ["VASP calculated the energy by the RPA, with exact exchange, on r²SCAN's orbitals, for the structure that r²SCAN relaxed, and moved no atom.", "The exact exchange has a correction for the frozen outer core of Si, from separate runs with and without those shells in the valence.", "The error is judged from the changes with the k-mesh and from tests against a second program. It leaves out the RPA's own error. Between two forms of one formula the elements cancel, which usually leaves an error of 0.01 to 0.025 eV per atom. The calculations went as far as 64 k-points for V₅Si₃, with reduced cutoffs on the finest mesh."], "structure": {"cell": {"a": 9.351, "c": 4.697}, "sites": [["V", "4b", 0, 0.5, 0.25], ["V", "16k", 0.0745, 0.2246, 0], ["Si", "4a", 0, 0, 0.25], ["Si", "8h", 0.1659, 0.6659, 0]], "relaxed_in": "r²SCAN", "starting_structure": "a measured one from the Crystallography Open Database"}, "values": {"formation_energy_by_the_RPA_in_eV_per_atom": -0.56, "cohesive_energy_by_the_RPA_in_eV_per_atom": null}, "notes_on_the_results": {"notes": ["Formation energy by the RPA: −0.56 ± 0.03 eV per atom, from bcc V (space group Im-3m) and Si (space group Fd-3m), whose energies were found beforehand. Solid V and Si are as r²SCAN+rVV10 relaxed them.", "r²SCAN itself gives a formation energy of −0.622 eV per atom.", "There is no cohesive energy by the RPA, since this set-up has no energy for a free atom of V. r²SCAN itself gives a cohesive energy of 5.29 eV per atom."], "on_the_method": {"uncertainty_of_the_calculation": {"formation energy": "0.03 eV per atom"}}}, "run_times": {"this_calculation": ["Choice of k-meshes: 1 s on 4 vCPUs (AMD EPYC).", "VASP, r²SCAN ground state (16 atoms, 648 k-points): 8.7 min on 16 vCPUs (Intel Xeon).", "VASP, RPA@r²SCAN total energy with its ground state (16 atoms, 2×2×2 k-mesh, 460 eV cutoff, all bands, 307 eV response cutoff): 2.8 h on 32 vCPUs (AMD EPYC).", "VASP, EXX@r²SCAN energy with its ground state, 2 runs (16 atoms, 4 k-points): 2.4 to 2.7 min each on 16 vCPUs (Intel Xeon).", "VASP, RPA@r²SCAN total energy at reduced cutoffs with its ground state, 3 runs (16 atoms, 380 eV cutoff, bands to 220 eV, 150 eV response cutoff): from 12 min (2×2×2 k-mesh) to 3.8 h (4×4×4 k-mesh) on 32 vCPUs, summing to 4.7 h.", "Together these used 242 vCPU-hours."]}}